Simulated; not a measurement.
{"formula": "K3ErSi3O8(OH)2", "space_group": "Pnma", "property": "point defect", "of": {"defect": "Zr on Er's site"}, "method": {"name": "HSE06 supercell at one k-point, with the atoms held where r²SCAN left them after a search in PBEsol, and corrected for its size", "program": "VASP 6.6.1, with our DFT code for the band gap and the permittivities, and pydefect 0.10.1 for the correction"}, "notes": ["Charges from +1 to −1 were calculated, in a supercell of 152 atoms whose images lie 11.7 Å apart. There, at one mean-value k-point, away from Γ, VASP relaxed eleven defect structures with PBEsol, and then, with r²SCAN, the best at each charge that the defect held. A relaxation stops, often at its first step in the second functional, once it is predicted to gain under 4 meV more in the first or 8 meV in the second, and that gain is counted. One that runs out of steps may have up to 50 meV left. The size correction (after Kumagai and Oba) uses a static permittivity of 6.5 to 12.2 by axis.", "Only the nearest neighbours are listed, so longer bonds may be left out.", "The remaining notes are on the crystal's structure and ground state.", "Er is calculated as trivalent, with its 4f electrons held in the core, so their moment and levels are left out. Its PAW file is pslibrary's, regenerated with an added f projector that was set by agreement with VASP.", "The gap in r²SCAN is usually too narrow, but the 4f levels that are left out, above all Pr's and Tb's, can really lie inside a wide gap, and make the real one narrower still."], "caution": "Some of these results are doubtful; see the notes after them.", "values": {"host_band_gap_eV": 6.53, "stable_charges": [1, 0], "further_charges_may_be_stable": true, "transition_levels": [{"charges": "+1/0", "above_valence_band_eV": 5.89, "below_conduction_band_eV": 0.64}]}, "structure": {"cell": {"a": 13.141, "b": 13.466, "c": 5.846}, "sites": [["K", "4c", 0.1273, 0.25, 0.0815], ["K", "8d", 0.1379, 0.0151, 0.4135], ["Er", "4c", 0.4596, 0.25, 0.9135], ["H", "8d", 0.0713, 0.0619, 0.8859], ["Si", "4c", 0.2474, 0.25, 0.5853], ["Si", "8d", 0.0986, 0.6035, 0.9126], ["O", "4c", 0.1261, 0.25, 0.5756], ["O", "4c", 0.2962, 0.25, 0.8351], ["O", "8d", 0.0313, 0.6307, 0.1354], ["O", "8d", 0.0429, 0.6305, 0.6765], ["O", "8d", 0.1305, 0.0166, 0.9133], ["O", "8d", 0.2128, 0.6532, 0.9336]], "relaxed_in": "r²SCAN", "starting_structure": "a calculated one from the Materials Project"}, "ground_state": {"method": "r²SCAN", "program": "our DFT code", "energy_above_hull_meV_per_atom": 0, "magnetic_order_without_4f_moments": "none"}, "notes_on_the_results": {"notes": ["VASP then ran HSE06 on two of the defect's structures and on the perfect cell, with the atoms held. Those are the states that were stable in r²SCAN or might become so, with any other spin that lay lowest in PBEsol but that neither of the two could hold, and the hybrid hasn't tested any other charge. The valence-band top is the perfect cell's highest level, moved by r²SCAN's step from its k-point to the true top, and the gap of 6.5 eV is HSE06's by our DFT code. The 4f electrons of Er are held in the core, so any band edge, level or trapping that they would bring is left out.", "As the Fermi level rises through the gap, the defect's charge goes from +1 to 0. (+1/0) lies 5.89 eV above the valence-band top and 0.64 eV below the conduction-band bottom. No negative state was found to be stable in the gap (but no starting structure put a second electron into the first one's distortion).", "Counting from the valence-band top, the study from r²SCAN's energies, in the same gap, has (+1/0) at 4.77 eV. That study's energy at a charge of 0 isn't plain r²SCAN's, whose self-interaction tends to spread a carrier. The trapped electron's energy is taken from its orbital, as calculated in the same structure without that carrier. Not all of that study's levels are settled.", "At a charge of +1, it has 6 O at 2.08 to 2.17 Å, where Er had 6 O at 2.19 to 2.29 Å. At a charge of 0, with one unpaired electron and 92% of the atoms' spin on one Zr, it has 6 O at 2.11 to 2.31 Å, where Er had 6 O at 2.19 to 2.29 Å.", "With self-interaction taken out, the study in r²SCAN traps an electron 1.77 eV from the conduction-band bottom, at a charge of 0. Methods can differ by half an eV or more on such a carrier, even on one structure.", "Where Zr has a partly filled d or f shell, its levels are less sure, since its structures and spins come from semilocal functionals, and a hybrid too can misplace such a shell. At a charge of −1 the extra electrons spread widely from each of the search's usual starting structures that settled in PBEsol, whose conduction band lies too low. So four distorted starting structures were relaxed again at a k-point where that band lies 0.82 eV higher. The lowest structure that kept those electrons localised was relaxed in r²SCAN at the usual k-point, and kept them there too.", "HSE06 often makes so wide a gap too narrow, by a few tenths of an eV or, in the widest, by over 2 eV, so levels may lie further from one edge or both than is given, and one just inside the true gap may be missed."], "on_the_method": {"known_error": "Twenty donors' levels were 0.13 eV from measured ones on average, but the eight deeper than 0.1 eV were 0.3 off and the worst 1.2."}}, "run_times": {"this_property": ["Our DFT code, r²SCAN single point (76 atoms, 8 k-points): 34 s on 4 vCPUs (AMD EPYC).", "Our DFT code, HSE06 single point (76 atoms, 6 k-points): 3.7 min on 32 vCPUs (AMD EPYC).", "Our DFT code, r²SCAN single point with band energies (76 atoms, 45 k-points, bands at 4 k-points): 25 s on 16 vCPUs (AMD EPYC).", "Our DFT code, r²SCAN DFPT Γ-point phonons, permittivity and Born charges with their ground state (76 atoms, 8 k-points): 67 min on 16 vCPUs (AMD EPYC).", "pydefect, finite-size charge corrections, 18 runs: 2 to 7 s each on 4 vCPUs, summing to 63 s.", "Its runs, timed or not, include those on the perfect crystal, and the semilocal search for the defect's structures."]}}